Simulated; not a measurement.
{"step": "Rh(Me-amd)(CO)2* → Rh(Me-amd)(CO)* + CO*", "covered_by": "C2H5*, 8 in the cell, or 5.1 a nm²", "abbreviations": {"Me-amd": "N,N'-dimethylacetamidinate, C4H9N2"}, "face": "Rh(111)", "about": "Part of a network of reactions for the thermal atomic layer deposition of Rh on itself. The slab was cut from the crystal at rev-vdW-DF2's lattice (a = 3.811 Å), and is 6.6 Å thick, with its lowest 50% of atoms held. In rev-vdW-DF2's tests of this slab with Cl, CO and an adatom, a finer k-mesh than the energies' moved an energy of adsorption by up to 0.01 eV (0.6%), a wider cell (where the site was the same) by 0.04 eV (2.1%), and more held layers by 0.06 eV (3.0%), where the percentages are of those energies' mean size. The clean slab has no moment in rev-vdW-DF2, but r²SCAN+rVV10 has a magnetic state that is 3 meV an atom lower, which isn't used.", "method": "Plane-wave PAW DFT in our DFT code. rev-vdW-DF2 made the structures and vibrations, from starts that learned potentials proposed, and r²SCAN+rVV10, optB88-vdW and RPBE are single points on those structures. optB88-vdW is close kin to rev-vdW-DF2, so their agreement shows little. RPBE has no dispersion, so it binds large fragments too weakly, to the slab and to each other. A star marks what is adsorbed. Energies are electronic, with no zero-point energy unless they say so. PET-MAD ran with D3 dispersion. The slab is Rh100, with its lowest 50 atoms held, in a cell of 1.57 nm² by 27.5 Å, with a dipole correction. Its k-mesh is 2×2 shifted for structures and 3×3 for energies, which are extrapolated from a Gaussian smearing of 0.2 eV. Each energy had a search for lower electronic states. rev-vdW-DF2's also tested for a magnet, and the other methods have spin only where it found one. In a bond or a structure the slab's atoms are marked (s) and the layer's (l), and z is from the slab's highest atom under the layer alone. Atoms count as bonded within 1.22 times the sum of their covalent radii plus 0.1 Å, and hollows of different stacking aren't told apart. Wavenumbers are with the slab held still, so by the reduced mass the stretch of a bond to one of its atoms is too low, by up to about half where that atom is much the lighter. The layer is held still too, so the stretch of a heavy atom's bond to one of its light atoms can be several times too low. The layer's copies are spectators, and whatever the equation names is added to them. Every structure has that same count, which stay whole on the slab but are arranged anew, and its energy is taken against the layer alone, as its own search arranged it, which needn't be the lowest way. What is added can squeeze the spectators into the rest of a small cell, which can cost more than on a wide face at this coverage. Only a metal atom that is added, bare or in a complex, may bond to spectators, and not if one of its ligands is their like. Any other bond to one counts as another species, and so as another step. Whether such a layer would form, or last at a process's temperature, isn't tested here. Each reactant and product is at its lowest found, in a cell of its own with the whole layer. But Rh(Me-amd)(CO)2* was sought by landing the free molecule, so a lower form may lie behind a barrier. A path may pass through such a form, and the values still count from the given one.", "the_layer_alone_in_rev-vdW-DF2": {"copies_by_their_bonds": {"C to 1 Rh": 6, "C to 2 Rh; H to 1 Rh": 2}}, "search": "The learned potential PET-MAD began 18 scans and 40 guesses with the bonds half made, tried tops in 80 further arrangements of the spectators, and refined the lowest. DFT tried 2 of its lowest paths, and a lower one may exist. Moves between sites, of the spectators too, are taken to be faster than the step.", "known_errors": ["Against 15 barriers of small molecules on Ru, Rh, Ir and NiAl, derived from measurements (three are those of functionals that match molecular beams, one of them RPBE), the mean absolute error was 0.41 eV (46% of the mean size) in rev-vdW-DF2, 0.50 (55%) in r²SCAN+rVV10, 0.35 (39%) in optB88-vdW and 0.16 (18%) in RPBE. On average rev-vdW-DF2 put the 7 from the gas 0.56 eV (77%) too low, the 5 splittings on the surface 0.29 eV (31%) too low and the 3 recombinations 0.28 eV (22%) too high. In rev-vdW-DF2, 29 differences between them of over 0.2 eV (0.87 on average) were 58% off, and 86% had the right sign. So rev-vdW-DF2 missed our pass mark (0.2 eV and 25%, with differences under 50% off and 85% right in sign). RPBE met it. Trends between faces are barely tested. No measured case had a halogen, a precursor or a large ligand, or was on Mo or a silicide.", "In all 26 whole reactions that were checked against tabulated enthalpies (of metal halides, carbonyls and RuO₄), all four methods put the way from the gaseous precursor to the film too far uphill, by a mean 1.6 to 1.9 eV a molecule (47% to 57% of the mean size). Their spread doesn't show this error, and how it's shared among the steps is unknown.", "That check is of clean faces. Among spectators only two values were checked, water's binding among O on Ru and CO's barrier to burning among O on Rh (with 0.44 of a layer, against the measured 0.5), and the mean absolute error was 0.18 eV (20% of the mean size) in rev-vdW-DF2, 0.33 (37%) in r²SCAN+rVV10, 0.18 (21%) in optB88-vdW and 0.27 (30%) in RPBE. These are too few for a pass.", "A lower arrangement may exist. A fragment that is no step's reactant has seldom had such a start.", "Of 161 random states and tops on covered faces, a search twice as long from another seed found one lower by over 0.1 eV for 29 (18%), by 1.12 eV at most, and only a higher one for 25. It found one for 1 of the 2 that had none.", "In 14 random cases with no spin in the narrower cells, VASP's r²SCAN+rVV10 gave the saddles' heights over their two ends within 0.008 eV of this program's on average (1.0% of their mean size), and 0.04 eV at worst."], "outcome": "The top is a saddle that was converged on DFT's forces, with a negative curvature along its mode. DFT relaxations from its two sides gave the structures before and after it. Those could stop at 0.05 eV/Å, so either may be a shelf and no true minimum.", "top_above_the_reactants_eV": {"covered": {"rev-vdW-DF2": 0.1, "r²SCAN+rVV10": 0.15, "optB88-vdW": 0.1, "RPBE": 0.03, "range": "0.12 eV, of values near zero (0.05 eV without RPBE)"}}, "top_above_the_free_molecule_eV": {"covered": {"rev-vdW-DF2": -1.5, "r²SCAN+rVV10": -2.08, "optB88-vdW": -1.48, "RPBE": 1.81, "range": "3.89 eV, 226% of their mean size (0.60 eV without RPBE)", "signs": "differ, but only by RPBE's"}, "clean": {"rev-vdW-DF2": -3.36, "r²SCAN+rVV10": -3.95, "optB88-vdW": -3.3, "RPBE": -0.58}}, "rise_of_the_top_from_the_clean_face_eV": {"rev-vdW-DF2": 1.87, "r²SCAN+rVV10": 1.88, "optB88-vdW": 1.82, "RPBE": 2.39, "range": "0.57 eV, 29% of their mean size (0.06 eV without RPBE)", "signs": "agree"}, "rates": {"about": "By transition-state theory, at kT/h over the highest in free energy of the top and the two sides, with no tunnelling, diffusion or count of equivalent paths. Where two fragments meet, a constant is per site, and is to be multiplied by both coverages. The adsorbate's atoms vibrate harmonically on a rigid slab, with imaginary modes and those under 50 cm⁻¹ raised to that, which understates the entropy of what is loosely bound. They leave out the layer's own vibrations and the entropy of its arrangements. The products apart have no energy here, so no rise to them is counted.", "°C": [200, 300, 400], "forward": {"rev-vdW-DF2_zero_point_change_to_the_top_eV": -0.04, "rev-vdW-DF2_prefactor_over_the_top_at_300_°C_per_s": "1.4e+13", "log10_rate_constant_per_s": {"rev-vdW-DF2": [12.4, 12.6, 12.7], "r²SCAN+rVV10": [11.8, 12.1, 12.3], "optB88-vdW": [12.4, 12.6, 12.7], "RPBE": [13.0, 13.1, 13.1], "range": [1.2, 1.0, 0.8], "range_without_RPBE": [0.6, 0.5, 0.4]}}, "from_the_gas": {"about": "Of an ideal gas that is trapped at every collision, and then either leaves or takes this step, on 15 sites a nm². It assumes a free way to where the path begins, which may be a ready hole in the layer, so the real chance may be orders of magnitude lower.", "collisions_per_site_and_s_at_10_Pa": [5200.0, 4700.0, 4300.0], "log10_chance_per_collision_if_the_way_in_is_free": {"rev-vdW-DF2": [0.0, 0.0, 0.0], "r²SCAN+rVV10": [0.0, 0.0, 0.0], "optB88-vdW": [0.0, 0.0, 0.0], "RPBE": [-27.6, -24.1, -21.6], "range": [27.6, 24.1, 21.6], "range_without_RPBE": [0.0, 0.0, 0.0]}}}, "in_rev-vdW-DF2": {"apart": {"Rh(Me-amd)(CO)2*": "Rh to 3 Rh; C to 3 Rh; C to 1 Rh"}, "along_the_path": {"before": {"eV_against_the_top_on_the_structures_mesh": -0.15, "parting_Rh1–O18_Å": 2.12, "bonded": "Rh to 3 Rh; C to 3 Rh; C to 1 Rh"}, "top": {"eV_against_the_top_on_the_structures_mesh": 0.0, "parting_Rh1–O18_Å": 2.51, "bonded": "Rh to 3 Rh; C to 3 Rh; C to 1 Rh"}, "after": {"eV_against_the_top_on_the_structures_mesh": -0.11, "parting_Rh1–O18_Å": 3.1, "bonded": "Rh to 3 Rh; C to 3 Rh; C to 1 Rh"}}, "at_the_top": {"bonds_to_the_slab_Å": {"Rh1–Rh(s)": [2.68, 2.74, 2.75], "C17–Rh(s)": [2.02, 2.04, 2.06], "C19–Rh(s)": [1.93]}, "own_bonds_Å": {"Rh1–N6": 2.11, "C2–N6": 1.45, "Rh1–C7": 2.52, "N6–C7": 1.34, "C7–C8": 1.5, "Rh1–N12": 2.05, "C7–N12": 1.32, "N12–C13": 1.44, "C17–O18": 1.23, "Rh1–C19": 1.98, "C19–O20": 1.19}, "bader_charge_e": -0.42, "bader_charges_e": {"Rh1": 0.59, "C2": 0.34, "N6": -1.06, "C7": 1.03, "C8": 0.01, "N12": -1.09, "C13": 0.37, "C17": 0.59, "O18": -1.09, "C19": 0.81, "O20": -1.12}, "work_function_eV": {"the_layer_alone": 4.28, "with_it": 3.87}, "wavenumbers_cm-1": "119i 50 69 84 89 102 114 121 137 139 154 163 196 208 212 231 243 260 325 354 370 382 418 425 457 486 527 558 575 788 927 1004 1044 1074 1085 1111 1139 1184 1344 1370 1386 1412 1413 1425 1435 1437 1451 1482 1513 1542 1751 2888 2911 2940 2946 2967 3011 3029 3032 3044", "to_the_nearest_spectators_Å": ["H16–H(l) 1.86", "O20–H(l) 2.28", "O18–H(l) 2.28"], "structure_Å": "Rh1 0.00 0.00 2.15; C2 -0.73 1.94 4.70; H3 -1.64 2.56 4.77; H4 0.06 2.55 4.25; H5 -0.41 1.66 5.72; N6 -0.96 0.77 3.86; C7 -1.05 -0.45 4.40; C8 -1.35 -0.77 5.83; H9 -0.41 -0.82 6.42; H10 -1.99 0.00 6.28; H11 -1.84 -1.74 5.92; N12 -0.80 -1.35 3.47; C13 -0.57 -2.75 3.71; H14 -1.47 -3.23 4.14; H15 0.29 -2.94 4.37; H16 -0.38 -3.22 2.74; C17 1.52 2.19 1.16; O18 1.44 2.04 2.37; C19 1.68 -1.03 2.02; O20 2.33 -1.42 2.94; Rh(s) -1.13 -0.95 -0.16; Rh(s) 1.53 -0.98 0.09; Rh(s) 0.16 1.38 -0.13; Rh(s) 2.93 1.38 -0.10; Rh(s) 1.54 3.75 -0.11; H(l) 0.01 -4.94 2.14; H(l) 2.64 -3.63 2.47; H(l) 2.30 4.11 2.78"}}, "notes": ["In RPBE the reactant lies above the free molecule at this structure, so barriers and rates from that state mean little there."], "doubts": ["The barrier to getting through the layer from the gas has no estimate here, and may be what limits this step."], "notes_on_the_results": {"doubts": ["Rh(Me-amd)(CO)2* has a ligand that touches its Rh only by another atom than the usual C, which is 2.69 Å away.", "Rh(Me-amd)(CO)2* on the clean face has a ligand that touches its Rh only by another atom than the usual C, which is 2.60 Å away."]}, "run_times": ["a search for a fragment's layers with the learned potential PET-MAD (212 atoms): 8,177 s on 16 vCPUs (AMD EPYC).", "anneals by molecular dynamics, and relaxations with a learned potential, and not DFT (156 atoms): 129 s on one shared H100.", "relaxations with a learned potential, and not DFT (156 atoms): 2 s on one shared H100.", "rev-vdW-DF2 relaxation of a slab in our DFT code, 4 runs (156 atoms): 274 to 561 s each on 16 vCPUs (AMD EPYC).", "rev-vdW-DF2 single point on a slab in our DFT code, with a search for lower electronic states, 2 runs (156 atoms): 95 to 1,201 s each on 16 vCPUs (AMD EPYC).", "a search for a fragment's poses with the learned potential PET-MAD (120 atoms): 2,304 s on 16 vCPUs (AMD EPYC).", "a search for a step's saddles with the learned potential PET-MAD, 2 runs (120 to 176 atoms): 1,430 to 3,576 s each on 16 vCPUs (AMD EPYC, Intel Xeon).", "a search for a fragment's poses among spectators with the learned potential PET-MAD (176 atoms): 2,685 s on 16 vCPUs (AMD EPYC).", "rev-vdW-DF2 search for a saddle and its ends in our DFT code, with the learned potential PET-MAD choosing the steps (176 atoms): 1,842 s on 16 vCPUs (AMD EPYC).", "a run of our DFT code that needed more memory, 2 runs (156 to 176 atoms): 523 to 1,095 s each on 16 vCPUs (AMD EPYC, Intel Xeon).", "rev-vdW-DF2 single point on a slab in our DFT code, with a search for lower electronic states, 2 runs (156 to 176 atoms): 747 to 807 s each on 32 vCPUs (Intel Xeon).", "r²SCAN+rVV10 single point on a slab in our DFT code, with a search for lower electronic states, 2 runs (156 to 176 atoms): 503 to 1,997 s each on 16 vCPUs (AMD EPYC, Intel Xeon).", "optB88-vdW single point on a slab in our DFT code, with a search for lower electronic states, 2 runs (156 to 176 atoms): 146 to 240 s each on 16 vCPUs (AMD EPYC, Intel Xeon).", "RPBE single point on a slab in our DFT code, with a search for lower electronic states, 2 runs (156 to 176 atoms): 111 to 116 s each on 16 vCPUs (AMD EPYC).", "rev-vdW-DF2 force constants of an adsorbate by finite differences in our DFT code, 4 runs (176 atoms): 1,459 to 2,866 s each on 16 vCPUs (AMD EPYC, Intel Xeon)."]}